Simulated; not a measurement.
{"formula": "CsCdVCl6", "space_group": "C2", "property": "magnetic ground state among collinear orders", "method": {"name": "r²SCAN+U+rVV10 (U = 1 eV on V)", "program": "dft", "known_error": "On oxides and halides with a U in our tests, it told rightly whether a magnet has a net moment or is an antiferromagnet in 158 of 184, missed measured ordered moments by 0.3 μB on average, and gave an order to 10 of 11 that really have none. Its competing phases and elements may have used any of our builds. Put on one zero, their energies agreed within 0.13 meV per atom in nine of ten, but about one magnetic run in fifty ended in another state."}, "notes": ["The moments are spins alone, and a site's is that within a sphere whose radius is about 0.4 of its atom's shortest bond.", "The crystal's structure is within 0.1 Å of space group P312.", "In our tests on five chlorides and bromides, the gap in r²SCAN with a U was up to 1.5 eV too narrow.", "With a U, an order of the d orbitals can distort a crystal far more than it really does."], "caution": "Some of these results are doubtful; see the notes after them.", "structure": {"cell": {"a": 6.522, "b": 11.346, "c": 7.663, "beta": 90.17}, "sites": [["Cs", "2a", 0, 0, 0], ["Cd", "2b", 0, 0.3334, 0.5], ["V", "2b", 0, 0.6668, 0.5], ["Cl", "4c", 0.1238, 0.5121, 0.6876], ["Cl", "4c", 0.1635, 0.8075, 0.6851], ["Cl", "4c", 0.2003, 0.176, 0.682]], "relaxed_in": "r²SCAN+U+rVV10 (U = 1 eV on V)", "starting_structure": "a calculated one from the Alexandria database"}, "values": {"magnetic_order": "antiferromagnetic", "kind_of_order_is_decided_in_this_method": true, "net_moment_μB_per_formula_unit": 0.0, "site_moments_μB": {"V": [1.75, -1.75]}, "list_of_orders": [{"order": "the ground state's order (spins opposed in none of the V–V pairs at 6.52 Å, all at 6.54 Å and all at 7.66 Å)", "energy_meV_per_magnetic_atom": -0.6}, {"order": "spins opposed in all of the V–V pairs at 6.52 Å, half at 6.54 Å and all at 7.66 Å", "energy_meV_per_magnetic_atom": -0.6}, {"order": "spins opposed in all of the V–V pairs at 6.52 Å, half at 6.54 Å and none at 7.66 Å", "energy_meV_per_magnetic_atom": -0.5}, {"order": "spins opposed in none of the V–V pairs at 6.52 Å, all at 6.54 Å and none at 7.66 Å", "energy_meV_per_magnetic_atom": -0.5}, {"order": "parallel spins", "energy_meV_per_magnetic_atom": 0}]}, "ground_state": {"method": "r²SCAN+U+rVV10", "program": "dft", "energy_above_hull_meV_per_atom": 46}, "notes_on_the_results": {"notes": ["By their coarse meshes of k-points, the list's energies can be several meV off.", "The lowest orders that were compared lie within 1 meV per magnetic atom of each other, so in this method the crystal would order only below about 10 K, if at all, unless other pairs of spins couple more strongly.", "The crystal's relaxation began in space group P312 with 9 atoms in the primitive cell, and didn't keep that symmetry.", "Spins are parallel out to 6.52 Å, and opposed in all of the V–V pairs at 6.54 Å and in all at 7.66 Å. With its spins parallel, the net moment is 2.00 μB per formula unit, which counts the spin outside the spheres too.", "This is the lowest state found from seven collinear starts. The list's distances and energies, per V, are from rougher runs with fewer k-points, on the structure relaxed from parallel spins. With the full k-points, and relaxed only where that promised a gain, this state lies 0.6 meV per V below parallel spins. Relaxing this order promised next to no gain, so its structure is the one to which the parallel start relaxed. The list leaves out further states, from 0.0 up.", "The electrons with a U may settle in several states, and this is the lowest that a search found in this cell. The orbitals with a U have less symmetry than the starting structure, and the atoms were free to follow. A run that starts from free atoms' orbitals, with high parallel spins, ends instead in a metal. That lies 43 meV per atom above the lowest state that a search of the orbitals finds, with both on a starting guess that a learned potential had relaxed and DFT hadn't."]}}